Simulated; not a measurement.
{"formula": "La6Au5Ga", "space_group": "Immm", "property": "orbital make-up of the electronic states", "method": {"name": "r²SCAN, with Löwdin's projections of the states", "program": "our DFT code", "known_error": "In our tests on 61 crystals, our DFT code and VASP agreed within 0.05 eV on a centre and 1 point on a share nine times in ten, but another choice of orbitals often changes a share by 10 to 60% of itself, and typically moves a centre by 0.1 eV, or by 0.3 for an early metal's d and 0.7 for a metal's p."}, "notes": ["Our DFT code projects the states on free atoms' orbitals, made orthogonal by Löwdin's method, and our own script averages over energy, so counts and shares are approximate.", "A shell's centre is the mean energy of the middle 80% of its filled states, over all its element's atoms, and its marks are the means around their 10% and 90% points. Its count includes its share of the bonds, so a formally empty shell has one too.", "Energies are from the Fermi level, and states are counted down to −12 eV, or −17 for La 5d, Ga 4s and Ga 4p. A shell may have gaps between its marks, so its centre is a mean and needn't be a level. Weight in a distant band can pull a mark far out, and the centre too.", "Densities of states are of both spins, and are converged to about 5%, except beside narrow peaks and in dips. Those at the Fermi level are averaged over about 0.1 eV, so beside a steep edge they take in its tail.", "The rest of the states lies in shells that aren't named, such as most elements' outer s, or in no orbital, as between the atoms. Most metals' empty p shells aren't projected on, so their neighbours' counts and shares take in part of that weight.", "The d shell of La is wide enough to take in part of the neighbours' states, so its weight in the filled states and at the Fermi level can be too high.", "The f shell of La is empty in the free atom, so its count is mixed in from other states, and its weight in the filled states and at the Fermi level depends much on the projection.", "These states are calculated without spin–orbit coupling, which would split Au 5d."], "values": {"filled_shells": {"La 5d": {"electrons_per_atom": 2.2, "centre_eV": -2.38, "lower_mark_eV": -5.3, "upper_mark_eV": -0.3}, "La 4f": {"electrons_per_atom": 0.2, "centre_eV": -1.9, "lower_mark_eV": -5.0, "upper_mark_eV": -0.2}, "Au 5d": {"electrons_per_atom": 9.6, "centre_eV": -4.88, "lower_mark_eV": -5.3, "upper_mark_eV": -4.2}, "Ga 4s": {"electrons_per_atom": 1.3, "centre_eV": -5.91, "lower_mark_eV": -6.6, "upper_mark_eV": -3.7}, "Ga 4p": {"electrons_per_atom": 2.2, "centre_eV": -1.38, "lower_mark_eV": -4.0, "upper_mark_eV": -0.4}}, "states_at_the_fermi_level_per_eV_per_atom": 0.7, "mean_states_per_eV_per_atom_in_ranges_from_the_fermi_level": {"−1.5 to 0 eV": 0.65, "−0.3 to 0 eV": 0.66, "0 to 0.3 eV": 0.92, "0 to 1.5 eV": 1.36}, "shares_at_the_fermi_level_percent": {"La 5d": 65, "La 4f": 8, "Ga 4p": 6, "Au 5d": 5, "the rest": 16}, "states_at_the_fermi_level_per_eV_per_atom_of_its_element": {"La 5d": 0.91, "La 4f": 0.12, "Au 5d": 0.081, "Ga 4s": 0.039, "Ga 4p": 0.47}}, "structure": {"cell": {"a": 5.317, "b": 7.561, "c": 16.051}, "sites": [["La", "4g", 0, 0.2453, 0], ["La", "8l", 0, 0.2502, 0.3318], ["Au", "2b", 0, 0.5, 0.5], ["Au", "4i", 0, 0, 0.1672], ["Au", "4j", 0.5, 0, 0.3433], ["Ga", "2c", 0.5, 0.5, 0]], "relaxed_in": "r²SCAN", "starting_structure": "a calculated one from the Alexandria database"}, "ground_state": {"method": "r²SCAN", "program": "our DFT code", "energy_above_hull_meV_per_atom": 67, "magnetic_order": "none"}, "notes_on_the_results": {"notes": ["Within 1.5 eV of the Fermi level the density of states, per eV and atom and averaged over about 0.1 eV, is highest (3.04) at the upper end of that range. Within 1.5 eV of the Fermi level it is lowest (0.41) at the lower end of that range."]}, "run_times": {"this_property": ["Our DFT code, r²SCAN single point with density of states (12 atoms, 7×7×7 k-mesh, 13×13×13 k-mesh for the density of states): 89 s on 16 vCPUs (Intel Xeon)."]}}